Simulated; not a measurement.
{"formula": "Ca3Cu3Ga", "space_group": "C2/m", "property": "relaxed structure and formation energy", "method": {"name": "r²SCAN", "program": "dft", "known_error": "On alloys and other crystals with few anions or none in our tests, it missed measured formation enthalpies by 0.05 eV per atom and volumes by 1.5% on average. Its competing phases and elements may have used any of our builds. Put on one zero, their energies agreed within 0.13 meV per atom in nine of ten, but about one magnetic run in fifty ended in another state."}, "notes": ["A learned potential took the relaxation's first steps, and DFT finished it. No distortion of lower symmetry was looked for, except any that an order of spins or orbitals brings, so the crystal may be unstable against one.", "The hull is built from a list of measured and predicted phases of these elements, in the same method. Most of those were relaxed by a learned potential and then loosely by DFT, which in a few left the potential's cell as it was.", "In our tests the cohesive energies of 22 transition metals missed by 0.4 eV per atom on average, and a compound carries its elements' errors in proportion.", "The states at the Fermi level are averaged over about 0.1 eV.", "A label such as Ca1 counts that element's sites, in the structure's order.", "The formation energy is relative to fcc Ca, fcc Cu and α-Ga.", "Our list of phases has no other structure of this formula, so none was compared."], "values": {"formation_energy_eV_per_atom": -0.208, "energy_above_hull_meV_per_atom": 35, "cohesive_energy_eV_per_atom": 3.18, "band_gap_eV": 0.0, "states_at_fermi_level_per_eV_per_atom": 0.59, "unenhanced_sommerfeld_coefficient_mJ_per_K2_per_mol_of_atoms": 1.39, "density_g_per_cm3": 4.11, "volume_Å3_per_atom": 21.95, "magnetic_order": "none", "dimensions_of_bonding": 3, "is_polar": false, "nearest_neighbours_Å": {"Cu–Cu": 2.42, "Cu–Ga": 2.49, "Ca–Cu": 2.99}, "neighbours": {"Ca1": "7 Cu at 2.99 to 3.33 Å, 4 Ga (2 at 3.09, 1 at 3.11 and 1 at 3.13 Å) and 4 Ca (1 at 3.58, 2 at 3.69 and 1 at 3.71 Å)", "Ca2": "7 Cu at 3.01 to 3.21 Å and 6 Ca at 3.67 to 3.78 Å", "Ca3": "6 Cu at 3.01 to 3.22 Å, 2 Ga at 3.27 Å and 6 Ca at 3.68 to 3.78 Å", "Cu1": "3 Ga (2 at 2.49 and 1 at 2.60 Å), 1 Cu at 2.66 Å and 6 Ca at 2.99 to 3.33 Å", "Cu2": "2 Cu at 2.42 Å (122° apart) and 7 Ca at 3.01 to 3.21 Å", "Cu3": "1 Cu at 2.42 Å, 1 Ga at 2.54 Å (Cu–Cu–Ga 123°) and 7 Ca at 3.01 to 3.22 Å", "Ga": "4 Cu (2 at 2.49, 1 at 2.54 and 1 at 2.60 Å) and 6 Ca at 3.09 to 3.27 Å"}, "shortest_distances_of_other_pairs_Å": {"Ga–Ga": 3.47}, "lowest_mixture_of_other_formulas": [{"formula": "Ca2Cu2Ga", "space_group": "Immm", "share_of_atoms": 0.714, "formation_energy_eV_per_atom": -0.297, "structure_is_from": "the Materials Project"}, {"formula": "CaCu", "space_group": "P2_1/m", "share_of_atoms": 0.286, "formation_energy_eV_per_atom": -0.108, "structure_is_from": "the Materials Project"}], "energy_above_that_mixture_meV_per_atom": 35}, "structure": {"cell": {"a": 10.623, "b": 4.317, "c": 14.311, "beta": 110.52}, "sites": [["Ca", "4i", 0.0318, 0, 0.385], ["Ca", "4i", 0.1062, 0, 0.9229], ["Ca", "4i", 0.2525, 0, 0.2338], ["Cu", "4i", 0.3666, 0, 0.4619], ["Cu", "4i", 0.4074, 0, 0.9211], ["Cu", "4i", 0.4433, 0, 0.7635], ["Ga", "4i", 0.2529, 0, 0.5959]], "relaxed_in": "r²SCAN", "before_relaxation": {"source": "a calculated one from the Alexandria database", "space_group": "C2/m", "cell": {"a": 10.896, "b": 4.255, "c": 14.409, "beta": 110.25}, "sites": [["Ca", "4i", 0.0268, 0, 0.3828], ["Ca", "4i", 0.1062, 0, 0.9226], ["Ca", "4i", 0.2478, 0, 0.2319], ["Cu", "4i", 0.3707, 0, 0.4611], ["Cu", "4i", 0.405, 0, 0.9216], ["Cu", "4i", 0.4501, 0, 0.7639], ["Ga", "4i", 0.2555, 0, 0.5949]]}}, "notes_on_the_results": {"notes": ["The relaxed crystal is itself among the listed phases, one from Alexandria.", "No lower state came from starting with parallel or opposed spins."]}, "run_times": {"relaxation_and_ground_state": ["The learned potential PET-MAD, first guess at the structure, which DFT may not use (14 atoms): 11 s on 4 vCPUs (AMD EPYC).", "r²SCAN single point, 2 runs (14 atoms): 15 s (120 k-points, light settings) and 53 s (36 k-points, spin-polarised) on 4 vCPUs (AMD EPYC).", "r²SCAN single point, 9 runs (14 atoms): from 10 s (120 k-points, spin-polarised, light settings) to 27 s (288 k-points) on 16 vCPUs, summing to 2.7 min.", "r²SCAN relaxation (14 atoms, 144 k-points, 4 steps): 15 s on 16 vCPUs (AMD EPYC).", "r²SCAN single point with band energies (14 atoms, 144 k-points, bands at 236 k-points): 29 s on 16 vCPUs (AMD EPYC).", "Together these used 60 vCPU-minutes."]}}